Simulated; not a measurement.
{"title": "Y dissolved in ε-TaN", "series": ["Guests in ε-TaN, on the Ta site", "Y in conducting nitrides, on a metal's site"], "method": "Plane-wave PAW DFT in our DFT code, in a neutral periodic cell of the ideal crystal, of fixed size, at 0 K, with no zero-point energy or spin–orbit coupling. The learned potential PET-OMat-S 1.0 proposed starting structures, and gives none of the values. r²SCAN relaxed them with quicker settings: a 2×2×2 k-mesh, a smearing of 0.2 eV, coarser grids, larger cores for a host's late metals, and plane waves that fade out around 390 eV. r²SCAN's energies are single points at those structures, on a 5×4×4 mesh (interpolated from a coarser one) with that cutoff at 510 eV and a search for lower electronic and magnetic states, and are extrapolated from a smearing of 0.1 eV to none. PBEsol, RPBE and optB86b-vdW gave single points on the coarse mesh, with spin only where r²SCAN has moments and with those structures stretched to each one's own lattice, and take r²SCAN's correction for the mesh. Tantalum has 13 valence electrons.", "definitions": "A solution energy is that of putting one guest atom in the crystal, and is positive where that costs energy. The guest comes from hexagonal close-packed Y. A removed host atom goes to a reservoir at either of two limits. Each is where the host meets that pure element (body-centred cubic Ta; N₂ gas) or, if that comes first, where the other element's vacancies cost nothing. Each method has its own limits, which are named as in r²SCAN. These are outer bounds, which ignore antisites, the host's other compounds and any that the guest would form. A relaxation volume is by how much the defect would swell the crystal at a fixed shape (which the bulk modulus also assumes), from the cell's pressure. The strain energy is roughly what that swelling would take off the solution energy, and hasn't been taken off. A route's highest saddle includes the making of any vacancy, and so is its activation energy in equilibrium, along its easiest direction. Routes and sites that aren't listed aren't compared, and may be lower.", "known_errors": "These solution energies haven't been checked against measurements. In compounds, activation energies were on average 51% off the measured ones, and 9 of 10 were too high. That misses our mark for the values. In tests, a final mesh 1.6 times as dense moved 9 solution energies by 0.03 eV on average (0.9% of their size, and 0.06 eV at most). Cells of twice the size moved 15 solution energies by 0.05 eV on average (1.4% of their size, and 0.19 eV at most). VASP in our DFT code's place moved 9 solution energies by 0.01 eV on average (0.3% of their size, and 0.03 eV at most).", "doubts": ["Some of these results are doubtful; see the notes after them."], "host": {"name": "ε-TaN", "structure": "the hexagonal ε phase", "space_group": "P-62m (189)", "r²SCAN lattice constants, Å": [5.201, 5.201, 2.909], "r²SCAN bulk modulus, GPa": 324, "supercell": "270 sites, at least 14.55 Å from their images", "formation energy, eV per atom": {"r²SCAN": -1.35, "PBEsol": -1.34, "RPBE": -0.98, "optB86b-vdW": -1.34}, "r²SCAN mean Bader charges, e": {"Ta": 1.72, "N": -1.72}, "r²SCAN chemical potentials, in eV from the pure elements'": {"Ta-rich": {"Ta": 0.0, "N": -2.7}, "N-rich": {"Ta": -2.7, "N": 0.0}}}, "sites": {"on the Ta site": {"solution energy, eV": {"against pure Ta": {"r²SCAN": -0.57, "PBEsol": -0.49, "RPBE": -0.57, "optB86b-vdW": -0.63}, "Ta-rich": {"r²SCAN": -0.57, "PBEsol": -0.49, "RPBE": -0.57, "optB86b-vdW": -0.63}, "N-rich": {"r²SCAN": -3.27, "PBEsol": -3.18, "RPBE": -2.54, "optB86b-vdW": -3.31}}, "agreement": "r²SCAN, PBEsol, RPBE and optB86b-vdW put its value against pure Ta from -0.63 to -0.49 eV, a spread of 25% of r²SCAN's value.", "in r²SCAN": {"guest's nearest atoms' distances, Å": {"N": [2.27, 2.27, 2.27, 2.27, 2.27, 2.27], "Ta": [2.93, 2.93]}, "guest's Bader charge, e": 1.76, "guest's Bader volume, Å³": 11.1, "guest's moment, μB": 0.0, "relaxation volume, Å³": 6.6, "those distances in the perfect crystal, Å": {"N": [2.16, 2.16, 2.16, 2.16, 2.16, 2.16]}, "guest's distance from the site, Å": 0.0, "largest move of a host atom, Å": 0.11, "strain energy of the fixed cell, eV": 0.01, "atoms around the guest (x y z from it, Å)": "N -0.58 -1.57 -1.54; N -0.58 -1.57 1.54; N -1.07 1.28 1.54; N -1.07 1.28 -1.54; N 1.65 0.29 1.54; N 1.65 0.29 -1.54; Ta 0.00 0.00 -2.93; Ta 0.00 0.00 2.93; Ta 0.00 -3.02 0.00; Ta -2.62 1.52 0.00; Ta 2.62 1.51 0.00; Ta 2.61 -1.50 1.47; Ta 2.61 -1.50 -1.47; Ta -0.01 3.01 -1.47; Ta -0.01 3.01 1.47; Ta -2.61 -1.51 1.47; Ta -2.61 -1.51 -1.46", "each Wyckoff site's energy over the lowest, with the quicker settings, eV": [["1a", 0.5], ["2d", 0.0]]}}}, "compared": {"Ta-rich": {"each route's highest saddle over the guest on its lowest site, eV": {"by Ta vacancies": {"r²SCAN": 6.73, "PBEsol": 6.93, "RPBE": 5.87, "optB86b-vdW": 6.68}}}, "N-rich": {"each route's highest saddle over the guest on its lowest site, eV": {"by Ta vacancies": {"r²SCAN": 4.03, "PBEsol": 4.24, "RPBE": 3.91, "optB86b-vdW": 3.99}}}}, "notes_on_the_results": {"doubts": ["The route by Ta vacancies has doubts, which its own record lists."]}, "run_times": ["r²SCAN relaxation of the perfect supercell, in our DFT code (270 atoms): 568 s on 16 vCPUs (AMD EPYC).", "r²SCAN single points at the full cutoff, on the fine mesh with a search for lower electronic states, and on the coarse mesh, in our DFT code (270 atoms): 63 s on one H200.", "single points in PBEsol, RPBE, optB86b-vdW, in our DFT code (270 atoms): 1,193 s on 8 vCPUs (AMD EPYC).", "relaxations of a reference crystal or molecule in each functional, in our DFT code, 8 runs (1 to 6 atoms): 5 to 84 s each on 8 vCPUs (AMD EPYC, Intel Xeon).", "a search for single sites' forms with the learned potential PET-OMat-S 1.0, which only proposes structures (270 atoms): 354 s on 4 vCPUs (AMD EPYC).", "r²SCAN relaxations of one site, in our DFT code (270 atoms): 1,170 s on 8 vCPUs (AMD EPYC 9755).", "r²SCAN single points at the full cutoff, on the fine mesh with a search for lower electronic states, and on the coarse mesh, in our DFT code (270 atoms): 83 s on one H100.", "single points in PBEsol, RPBE, optB86b-vdW, in our DFT code (270 atoms): 22 s on one H100."]}